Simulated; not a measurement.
{"material": "amorphous Sm₀.₉Ti₀.₁O₁.₃₃N₀.₁₅ on 4H-SiC", "family": "amorphous insulators on GaN and silicon carbide", "design": {"channel": "4H-SiC", "host": "Sm", "guest": "Ti", "share": 0.1, "nitrogen": 0.1}, "what": "one periodic stack of partly crystallised Sm₀.₉Ti₀.₁O₁.₃₃N₀.₁₅ and 4H-SiC(0001), with two interfaces", "formula": "Sm33Ti4C120H24N7O59Si120", "method": "Quenched from the melt with the learned potential PET-MAD, and partly relaxed in r²SCAN (our DFT code) with the channel's inner planes held. The barriers use this stack's line-up, HSE06 edges for the channel, and dielectric-dependent PBE0 edges for the vibrating glass. The channel is two mirrored halves, whose backs are capped with hydrogen and face each other across a gap.", "check_against_measurements": {"summary": "Barriers for holes were compared with 18 photoemission values from three groups, mostly of simple oxides on GaN. A change of insulator within one group's values was 0.63 eV off, against 1.03 eV for predicting no change, but among the metal oxides alone it was hardly better than predicting no change. Barriers for electrons failed the same check (1.6 eV off, no better than no change), and oxynitrides, the interface's own dipole and the other properties are unchecked.", "properties": {"barrier for holes": {"bar": "missed, with an error in a change of 0.63 eV, where 0.5 was allowed and predicting no change gives 1.03", "least_change_taken_as_resolved": "0.65 eV"}}, "failed": {"barrier for electrons": "an error in a change of 1.63 eV, against a bar of 0.50 and 1.60 for predicting no change"}}, "known_limit": "Against 12 measured cases on GaN and SiC, ten of this method's conduction edges were within about 0.8 eV, as often high as low. MgO's was about 3 eV too low, and that of an oxide of Al and Ti 1.5 eV too high. So a change in the barrier for electrons between insulators was no better than predicting none. Where our DFT code holds a lanthanide's 4f shell in the core, it uses pslibrary's PAW files with an added f projector. That projector was set by agreement with VASP, so a repeat in VASP isn't wholly independent.", "caveats": ["The learned potential treated Sm as Y. DFT has Sm with its 4f shell in the core, so the edges leave out any 4f levels.", "By our own rule, a cell is partly crystallised if its cations' strongest Bragg peak is over half a perfect crystal's. Glassy ones have 0.15 to 0.4 of it, and some lie between.", "The hybrid's gaps of these glasses can miss those of real films by about 2 eV either way. Silica's is 9.9 eV against a measured 8.9 (Afanas'ev and Stesmans, 2000), and MgO's barriers on GaN are 2.3 eV for holes and 0.1 for electrons, against a measured 1.2 and 2.8 (Supardan and colleagues, 2019)."], "caution": "Some of these results are doubtful; see the notes after them.", "quench_ps": 13.8, "partly_crystallised": true, "strongest_bragg_peak_of_the_cations": 0.652, "barriers_ev": {"electrons": -0.278, "holes": 1.129}, "r2scan_gap_at_one_k_point_ev": 0.482, "largest_force_left_ev_angstrom": 0.249, "structure_from_learned_potential": {"lattice_angstrom": [[9.228, 5.328, 0.0], [-9.228, 5.328, 0.0], [0.0, 0.0, 44.846]], "sites_fractional": [["Si", 0.0027, 0.5029, 0.6116], ["Si", 0.1597, 0.8356, 0.6119], ["Si", 0.9977, 0.0025, 0.61], ["Si", 0.1668, 0.3356, 0.6125], ["Si", 0.3365, 0.6732, 0.6128], ["Si", 0.3319, 0.167, 0.6125], ["Si", 0.5028, 0.504, 0.6129], ["Si", 0.6713, 0.8364, 0.611], ["Si", 0.5001, 0.0027, 0.6103], ["Si", 0.6642, 0.3318, 0.6118], ["Si", 0.831, 0.6655, 0.6118], ["Si", 0.828, 0.1649, 0.611], ["C", 0.1684, 0.671, 0.5981], ["C", 0.3303, 0.9999, 0.5976], ["C", 0.1671, 0.1697, 0.5976], ["C", 0.3341, 0.5036, 0.599], ["C", 0.5018, 0.8354, 0.5976], ["C", 0.4993, 0.3351, 0.5981], ["C", 0.6667, 0.667, 0.5972], ["C", 0.8329, 0.0028, 0.5961], ["C", 0.6653, 0.1684, 0.5965], ["C", 0.8331, 0.4994, 0.598], ["C", 0.9955, 0.8334, 0.597], ["C", 0.9993, 0.3337, 0.598], ["Si", 0.1673, 0.6677, 0.5555], ["Si", 0.3325, 0.9999, 0.5553], ["Si", 0.167, 0.1676, 0.5553], ["Si", 0.3335, 0.5007, 0.5558], ["Si", 0.5, 0.8333, 0.5552], ["Si", 0.4999, 0.3338, 0.5556], ["Si", 0.6666, 0.6664, 0.5552], ["Si", 0.8331, 0.0004, 0.5546], ["Si", 0.6665, 0.1672, 0.5547], ["Si", 0.8331, 0.4997, 0.5554], ["Si", 0.999, 0.833, 0.555], ["Si", 0.9999, 0.3333, 0.5554], ["C", 0.1667, 0.5, 0.541], ["C", 0.3333, 0.8333, 0.541], ["C", 0.1667, 1.0, 0.541], ["C", 0.3333, 0.3333, 0.541], ["C", 0.5, 0.6667, 0.541], ["C", 0.5, 0.1667, 0.541], ["C", 0.6667, 0.5, 0.541], ["C", 0.8333, 0.8333, 0.541], ["C", 0.6667, 1.0, 0.541], ["C", 0.8333, 0.3333, 0.541], ["C", 0.0, 0.6667, 0.541], ["C", 0.0, 0.1667, 0.541], ["Si", 0.1667, 0.5, 0.4988], ["Si", 0.3333, 0.8333, 0.4988], ["Si", 0.1667, 1.0, 0.4988], ["Si", 0.3333, 0.3333, 0.4988], ["Si", 0.5, 0.6667, 0.4988], ["Si", 0.5, 0.1667, 0.4988], ["Si", 0.6667, 0.5, 0.4988], ["Si", 0.8333, 0.8333, 0.4988], ["Si", 0.6667, 1.0, 0.4988], ["Si", 0.8333, 0.3333, 0.4988], ["Si", 0.0, 0.6667, 0.4988], ["Si", 0.0, 0.1667, 0.4988], ["C", 0.1667, 0.6667, 0.4847], ["C", 0.3333, 0.0, 0.4847], ["C", 0.1667, 0.1667, 0.4847], ["C", 0.3333, 0.5, 0.4847], ["C", 0.5, 0.8333, 0.4847], ["C", 0.5, 0.3333, 0.4847], ["C", 0.6667, 0.6667, 0.4847], ["C", 0.8333, 0.0, 0.4847], ["C", 0.6667, 0.1667, 0.4847], ["C", 0.8333, 0.5, 0.4847], ["C", 0.0, 0.8333, 0.4847], ["C", 0.0, 0.3333, 0.4847], ["Si", 0.1667, 0.6667, 0.4426], ["Si", 0.3333, 0.0, 0.4426], ["Si", 0.1667, 0.1667, 0.4426], ["Si", 0.3333, 0.5, 0.4426], ["Si", 0.5, 0.8333, 0.4426], ["Si", 0.5, 0.3333, 0.4426], ["Si", 0.6667, 0.6667, 0.4426], ["Si", 0.8333, 0.0, 0.4426], ["Si", 0.6667, 0.1667, 0.4426], ["Si", 0.8333, 0.5, 0.4426], ["Si", 0.0, 0.8333, 0.4426], ["Si", 0.0, 0.3333, 0.4426], ["C", 1.0, 0.5, 0.4287], ["C", 0.1667, 0.8333, 0.4287], ["C", 0.0, 0.0, 0.4287], ["C", 0.1667, 0.3333, 0.4287], ["C", 0.3333, 0.6667, 0.4287], ["C", 0.3333, 0.1667, 0.4287], ["C", 0.5, 0.5, 0.4287], ["C", 0.6667, 0.8333, 0.4287], ["C", 0.5, 1.0, 0.4287], ["C", 0.6667, 0.3333, 0.4287], ["C", 0.8333, 0.6667, 0.4287], ["C", 0.8333, 0.1667, 0.4287], ["Si", 1.0, 0.5, 0.3865], ["Si", 0.1667, 0.8333, 0.3865], ["Si", 0.0, 0.0, 0.3865], ["Si", 0.1667, 0.3333, 0.3865], ["Si", 0.3333, 0.6667, 0.3865], ["Si", 0.3333, 0.1667, 0.3865], ["Si", 0.5, 0.5, 0.3865], ["Si", 0.6667, 0.8333, 0.3865], ["Si", 0.5, 1.0, 0.3865], ["Si", 0.6667, 0.3333, 0.3865], ["Si", 0.8333, 0.6667, 0.3865], ["Si", 0.8333, 0.1667, 0.3865], ["C", 0.1667, 0.6667, 0.3724], ["C", 0.3333, 0.0, 0.3724], ["C", 0.1667, 0.1667, 0.3724], ["C", 0.3333, 0.5, 0.3724], ["C", 0.5, 0.8333, 0.3724], ["C", 0.5, 0.3333, 0.3724], ["C", 0.6667, 0.6667, 0.3724], ["C", 0.8333, 0.0, 0.3724], ["C", 0.6667, 0.1667, 0.3724], ["C", 0.8333, 0.5, 0.3724], ["C", 0.0, 0.8333, 0.3724], ["C", 0.0, 0.3333, 0.3724], ["H", 0.1667, 0.6667, 0.3486], ["H", 0.3333, 0.0, 0.3486], ["H", 0.1667, 0.1667, 0.3486], ["H", 0.3333, 0.5, 0.3486], ["H", 0.5, 0.8333, 0.3486], ["H", 0.5, 0.3333, 0.3486], ["H", 0.6667, 0.6667, 0.3486], ["H", 0.8333, 0.0, 0.3486], ["H", 0.6667, 0.1667, 0.3486], ["H", 0.8333, 0.5, 0.3486], ["H", 0.0, 0.8333, 0.3486], ["H", 0.0, 0.3333, 0.3486], ["Si", 0.9985, 0.5009, 0.0006], ["Si", 0.1643, 0.8349, 0.9997], ["Si", 0.0048, 0.0073, 0.0012], ["Si", 0.1694, 0.3398, 0.0007], ["Si", 0.3355, 0.6703, 0.9988], ["Si", 0.3379, 0.1716, 0.9973], ["Si", 0.5053, 0.5082, 1.0], ["Si", 0.6742, 0.8455, 0.9969], ["Si", 0.4929, 0.9998, 0.0006], ["Si", 0.6677, 0.3359, 0.9999], ["Si", 0.8333, 0.6665, 0.9975], ["Si", 0.8366, 0.1695, 0.0051], ["C", 0.1676, 0.6685, 0.0135], ["C", 0.3305, 0.0036, 0.0142], ["C", 0.1728, 0.1733, 0.0138], ["C", 0.3365, 0.5053, 0.014], ["C", 0.5019, 0.8366, 0.0131], ["C", 0.5019, 0.3375, 0.0134], ["C", 0.6701, 0.6748, 0.013], ["C", 0.837, 0.0036, 0.0153], ["C", 0.6655, 0.167, 0.014], ["C", 0.8329, 0.5009, 0.0143], ["C", 0.9988, 0.8356, 0.0137], ["C", 0.0022, 0.3369, 0.0154], ["Si", 0.1671, 0.6673, 0.0557], ["Si", 0.3323, 0.0007, 0.0559], ["Si", 0.1686, 0.1678, 0.0559], ["Si", 0.3344, 0.5013, 0.056], ["Si", 0.5002, 0.8332, 0.0554], ["Si", 0.5001, 0.3341, 0.0556], ["Si", 0.6675, 0.6685, 0.0552], ["Si", 0.8335, 0.9996, 0.0568], ["Si", 0.6664, 0.1667, 0.0566], ["Si", 0.833, 0.5006, 0.0559], ["Si", 0.9995, 0.8333, 0.0557], ["Si", 0.0004, 0.3339, 0.0571], ["C", 0.1667, 0.5, 0.0701], ["C", 0.3333, 0.8333, 0.0701], ["C", 0.1667, 1.0, 0.0701], ["C", 0.3333, 0.3333, 0.0701], ["C", 0.5, 0.6667, 0.0701], ["C", 0.5, 0.1667, 0.0701], ["C", 0.6667, 0.5, 0.0701], ["C", 0.8333, 0.8333, 0.0701], ["C", 0.6667, 1.0, 0.0701], ["C", 0.8333, 0.3333, 0.0701], ["C", 0.0, 0.6667, 0.0701], ["C", 0.0, 0.1667, 0.0701], ["Si", 0.1667, 0.5, 0.1123], ["Si", 0.3333, 0.8333, 0.1123], ["Si", 0.1667, 1.0, 0.1123], ["Si", 0.3333, 0.3333, 0.1123], ["Si", 0.5, 0.6667, 0.1123], ["Si", 0.5, 0.1667, 0.1123], ["Si", 0.6667, 0.5, 0.1123], ["Si", 0.8333, 0.8333, 0.1123], ["Si", 0.6667, 1.0, 0.1123], ["Si", 0.8333, 0.3333, 0.1123], ["Si", 0.0, 0.6667, 0.1123], ["Si", 0.0, 0.1667, 0.1123], ["C", 0.1667, 0.6667, 0.1264], ["C", 0.3333, 0.0, 0.1264], ["C", 0.1667, 0.1667, 0.1264], ["C", 0.3333, 0.5, 0.1264], ["C", 0.5, 0.8333, 0.1264], ["C", 0.5, 0.3333, 0.1264], ["C", 0.6667, 0.6667, 0.1264], ["C", 0.8333, 0.0, 0.1264], ["C", 0.6667, 0.1667, 0.1264], ["C", 0.8333, 0.5, 0.1264], ["C", 0.0, 0.8333, 0.1264], ["C", 0.0, 0.3333, 0.1264], ["Si", 0.1667, 0.6667, 0.1684], ["Si", 0.3333, 0.0, 0.1684], ["Si", 0.1667, 0.1667, 0.1684], ["Si", 0.3333, 0.5, 0.1684], ["Si", 0.5, 0.8333, 0.1684], ["Si", 0.5, 0.3333, 0.1684], ["Si", 0.6667, 0.6667, 0.1684], ["Si", 0.8333, 0.0, 0.1684], ["Si", 0.6667, 0.1667, 0.1684], ["Si", 0.8333, 0.5, 0.1684], ["Si", 0.0, 0.8333, 0.1684], ["Si", 0.0, 0.3333, 0.1684], ["C", 1.0, 0.5, 0.1823], ["C", 0.1667, 0.8333, 0.1823], ["C", 0.0, 0.0, 0.1823], ["C", 0.1667, 0.3333, 0.1823], ["C", 0.3333, 0.6667, 0.1823], ["C", 0.3333, 0.1667, 0.1823], ["C", 0.5, 0.5, 0.1823], ["C", 0.6667, 0.8333, 0.1823], ["C", 0.5, 1.0, 0.1823], ["C", 0.6667, 0.3333, 0.1823], ["C", 0.8333, 0.6667, 0.1823], ["C", 0.8333, 0.1667, 0.1823], ["Si", 1.0, 0.5, 0.2246], ["Si", 0.1667, 0.8333, 0.2246], ["Si", 0.0, 0.0, 0.2246], ["Si", 0.1667, 0.3333, 0.2246], ["Si", 0.3333, 0.6667, 0.2246], ["Si", 0.3333, 0.1667, 0.2246], ["Si", 0.5, 0.5, 0.2246], ["Si", 0.6667, 0.8333, 0.2246], ["Si", 0.5, 1.0, 0.2246], ["Si", 0.6667, 0.3333, 0.2246], ["Si", 0.8333, 0.6667, 0.2246], ["Si", 0.8333, 0.1667, 0.2246], ["C", 0.1667, 0.6667, 0.2386], ["C", 0.3333, 0.0, 0.2386], ["C", 0.1667, 0.1667, 0.2386], ["C", 0.3333, 0.5, 0.2386], ["C", 0.5, 0.8333, 0.2386], ["C", 0.5, 0.3333, 0.2386], ["C", 0.6667, 0.6667, 0.2386], ["C", 0.8333, 0.0, 0.2386], ["C", 0.6667, 0.1667, 0.2386], ["C", 0.8333, 0.5, 0.2386], ["C", 0.0, 0.8333, 0.2386], ["C", 0.0, 0.3333, 0.2386], ["H", 0.1667, 0.6667, 0.2625], ["H", 0.3333, 0.0, 0.2625], ["H", 0.1667, 0.1667, 0.2625], ["H", 0.3333, 0.5, 0.2625], ["H", 0.5, 0.8333, 0.2625], ["H", 0.5, 0.3333, 0.2625], ["H", 0.6667, 0.6667, 0.2625], ["H", 0.8333, 0.0, 0.2625], ["H", 0.6667, 0.1667, 0.2625], ["H", 0.8333, 0.5, 0.2625], ["H", 0.0, 0.8333, 0.2625], ["H", 0.0, 0.3333, 0.2625], ["Ti", 0.7851, 0.7978, 0.7526], ["O", 0.8287, 0.2682, 0.9126], ["Sm", 0.4919, 0.9274, 0.8639], ["O", 0.3919, 0.3106, 0.7545], ["Sm", 0.1555, 0.0324, 0.8609], ["O", 0.3689, 0.3764, 0.914], ["N", 0.924, 0.321, 0.7012], ["O", 0.1231, 0.1957, 0.7773], ["O", 0.3425, 0.685, 0.6505], ["O", 0.6607, 0.3225, 0.9635], ["O", 0.6483, 0.1613, 0.855], ["O", 0.7395, 0.9148, 0.7778], ["O", 0.8477, 0.5026, 0.8468], ["O", 0.5734, 0.9243, 0.7003], ["O", 0.2263, 0.0367, 0.8118], ["Sm", 0.5549, 0.7206, 0.6823], ["Sm", 0.1738, 0.5161, 0.6814], ["O", 0.1611, 0.3498, 0.9649], ["O", 0.6399, 0.3764, 0.7061], ["Sm", 0.8973, 0.2948, 0.7491], ["O", 0.6615, 0.3247, 0.6488], ["Sm", 0.3029, 0.9505, 0.9294], ["Sm", 0.0836, 0.6732, 0.746], ["O", 0.1015, 0.4723, 0.8541], ["N", 0.116, 0.695, 0.8083], ["Ti", 0.7459, 0.7659, 0.8592], ["O", 0.5195, 0.932, 0.9113], ["O", 0.9791, 0.6827, 0.7061], ["O", 0.6525, 0.1658, 0.7558], ["Sm", 0.1017, 0.4669, 0.806], ["Sm", 0.6259, 0.3767, 0.7542], ["Ti", 0.2592, 0.8847, 0.802], ["Sm", 0.8422, 0.4933, 0.6785], ["Sm", 0.8342, 0.4788, 0.9314], ["Sm", 0.8608, 0.6411, 0.8063], ["O", 0.754, 0.7768, 0.7112], ["O", 0.892, 0.2391, 0.8051], ["O", 0.0651, 0.056, 0.7074], ["O", 0.1647, 0.8365, 0.9637], ["O", 0.7168, 0.7521, 0.9001], ["O", 0.3286, 0.4905, 0.8091], ["O", 0.2608, 0.7138, 0.7118], ["Sm", 0.6144, 0.3654, 0.8574], ["O", 0.3652, 0.2764, 0.854], ["O", 0.3377, 0.6658, 0.962], ["Sm", 0.9865, 0.1674, 0.676], ["O", 0.1013, 0.3162, 0.9017], ["N", 0.9324, 0.8318, 0.8451], ["O", 0.6847, 0.8368, 0.6469], ["Sm", 0.5204, 0.7125, 0.9289], ["O", 0.6204, 0.3844, 0.907], ["Sm", 0.1608, 0.1947, 0.9332], ["Sm", 0.5477, 0.7156, 0.8026], ["O", 0.2642, 0.9017, 0.7609], ["O", 0.5036, 0.0091, 0.6466], ["O", 0.9925, 0.4833, 0.9648], ["Sm", 0.0712, 0.6644, 0.8626], ["N", 0.6949, 0.8793, 0.9594], ["Ti", 0.4926, 0.3584, 0.9385], ["O", 0.9918, 0.0062, 0.6463], ["O", 0.6383, 0.5965, 0.838], ["O", 0.0442, 0.6162, 0.9089], ["Sm", 0.3279, 0.4875, 0.7491], ["O", 0.0435, 0.1589, 0.8487], ["N", 0.8329, 0.6546, 0.9603], ["O", 0.8318, 0.6586, 0.6486], ["O", 0.5104, 0.513, 0.963], ["O", 0.6712, 0.6194, 0.7737], ["O", 0.8664, 0.4829, 0.7673], ["Sm", 0.6537, 0.1515, 0.8054], ["O", 0.8135, 0.1537, 0.6475], ["O", 0.1425, 0.8396, 0.6485], ["N", 0.9637, 0.8537, 0.7682], ["Sm", 0.3234, 0.8839, 0.6764], ["O", 0.0146, 0.5109, 0.6481], ["Sm", 0.6496, 0.1491, 0.682], ["Sm", 0.1564, 0.5123, 0.9303], ["O", 0.1204, 0.9921, 0.9099], ["O", 0.5714, 0.3055, 0.8054], ["Sm", 0.6872, 0.089, 0.941], ["Sm", 0.2819, 0.4253, 0.87], ["Sm", 0.3438, 0.2811, 0.8048], ["O", 0.3591, 0.4866, 0.7019], ["O", 0.5096, 0.5115, 0.6497], ["Sm", 0.1754, 0.0608, 0.747], ["O", 0.3467, 0.6254, 0.8953], ["O", 0.4156, 0.0628, 0.7076], ["O", 0.4506, 0.7143, 0.7604], ["O", 0.1217, 0.4787, 0.7566], ["Sm", 0.9154, 0.2634, 0.8687], ["Sm", 0.8903, 0.8427, 0.9349], ["Sm", 0.9488, 0.0419, 0.8052], ["O", 0.3318, 0.1678, 0.6488], ["Sm", 0.4397, 0.331, 0.6808], ["O", 0.0086, 0.0259, 0.9652], ["Sm", 0.4737, 0.9226, 0.7414], ["Sm", 0.9527, 0.8421, 0.6801], ["N", 0.3494, 0.1825, 0.9581], ["O", 0.4822, 0.0074, 0.9647], ["O", 0.6543, 0.8645, 0.8435], ["O", 0.1619, 0.338, 0.6499], ["O", 0.2713, 0.8967, 0.87], ["O", 0.4516, 0.9238, 0.8106]]}, "structure_after_r2scan": {"lattice_angstrom": [[9.228, 5.328, 0.0], [-9.228, 5.328, 0.0], [0.0, 0.0, 44.846]], "sites_fractional": [["Si", 0.9991, 0.4983, 0.6105], ["Si", 0.1621, 0.8323, 0.6107], ["Si", 0.9968, 0.9967, 0.6087], ["Si", 0.1673, 0.3358, 0.6101], ["Si", 0.3347, 0.6684, 0.6121], ["Si", 0.3268, 0.1624, 0.6101], ["Si", 0.5017, 0.4999, 0.6121], ["Si", 0.6679, 0.8337, 0.6109], ["Si", 0.4979, 0.0004, 0.6103], ["Si", 0.6621, 0.3288, 0.6107], ["Si", 0.8319, 0.6657, 0.6111], ["Si", 0.8304, 0.1633, 0.6092], ["C", 0.1668, 0.6663, 0.5976], ["C", 0.3302, 0.9976, 0.5965], ["C", 0.1634, 0.1667, 0.5963], ["C", 0.3356, 0.5023, 0.5977], ["C", 0.4997, 0.8334, 0.5975], ["C", 0.497, 0.3315, 0.5973], ["C", 0.6662, 0.6657, 0.5972], ["C", 0.8317, 0.9984, 0.5957], ["C", 0.6648, 0.1655, 0.5963], ["C", 0.8309, 0.4978, 0.5975], ["C", 0.9972, 0.8304, 0.5961], ["C", 0.9986, 0.3323, 0.5965], ["Si", 0.1672, 0.6668, 0.5553], ["Si", 0.3327, 0.9993, 0.5548], ["Si", 0.166, 0.1668, 0.5546], ["Si", 0.3341, 0.5008, 0.5553], ["Si", 0.4997, 0.833, 0.5553], ["Si", 0.4995, 0.3332, 0.5552], ["Si", 0.6665, 0.6663, 0.5552], ["Si", 0.8328, 0.9995, 0.5544], ["Si", 0.6662, 0.1665, 0.5546], ["Si", 0.8327, 0.4995, 0.5552], ["Si", 0.9993, 0.8324, 0.5546], ["Si", 0.9997, 0.3331, 0.5547], ["C", 0.1667, 0.5, 0.541], ["C", 0.3333, 0.8333, 0.541], ["C", 0.1667, 1.0, 0.541], ["C", 0.3333, 0.3333, 0.541], ["C", 0.5, 0.6667, 0.541], ["C", 0.5, 0.1667, 0.541], ["C", 0.6667, 0.5, 0.541], ["C", 0.8333, 0.8333, 0.541], ["C", 0.6667, 1.0, 0.541], ["C", 0.8333, 0.3333, 0.541], ["C", 0.0, 0.6667, 0.541], ["C", 0.0, 0.1667, 0.541], ["Si", 0.1667, 0.5, 0.4988], ["Si", 0.3333, 0.8333, 0.4988], ["Si", 0.1667, 1.0, 0.4988], ["Si", 0.3333, 0.3333, 0.4988], ["Si", 0.5, 0.6667, 0.4988], ["Si", 0.5, 0.1667, 0.4988], ["Si", 0.6667, 0.5, 0.4988], ["Si", 0.8333, 0.8333, 0.4988], ["Si", 0.6667, 1.0, 0.4988], ["Si", 0.8333, 0.3333, 0.4988], ["Si", 0.0, 0.6667, 0.4988], ["Si", 0.0, 0.1667, 0.4988], ["C", 0.1667, 0.6667, 0.4847], ["C", 0.3333, 0.0, 0.4847], ["C", 0.1667, 0.1667, 0.4847], ["C", 0.3333, 0.5, 0.4847], ["C", 0.5, 0.8333, 0.4847], ["C", 0.5, 0.3333, 0.4847], ["C", 0.6667, 0.6667, 0.4847], ["C", 0.8333, 0.0, 0.4847], ["C", 0.6667, 0.1667, 0.4847], ["C", 0.8333, 0.5, 0.4847], ["C", 0.0, 0.8333, 0.4847], ["C", 0.0, 0.3333, 0.4847], ["Si", 0.1667, 0.6667, 0.4426], ["Si", 0.3333, 0.0, 0.4426], ["Si", 0.1667, 0.1667, 0.4426], ["Si", 0.3333, 0.5, 0.4426], ["Si", 0.5, 0.8333, 0.4426], ["Si", 0.5, 0.3333, 0.4426], ["Si", 0.6667, 0.6667, 0.4426], ["Si", 0.8333, 0.0, 0.4426], ["Si", 0.6667, 0.1667, 0.4426], ["Si", 0.8333, 0.5, 0.4426], ["Si", 0.0, 0.8333, 0.4426], ["Si", 0.0, 0.3333, 0.4426], ["C", 1.0, 0.5, 0.4287], ["C", 0.1667, 0.8333, 0.4287], ["C", 0.0, 0.0, 0.4287], ["C", 0.1667, 0.3333, 0.4287], ["C", 0.3333, 0.6667, 0.4287], ["C", 0.3333, 0.1667, 0.4287], ["C", 0.5, 0.5, 0.4287], ["C", 0.6667, 0.8333, 0.4287], ["C", 0.5, 1.0, 0.4287], ["C", 0.6667, 0.3333, 0.4287], ["C", 0.8333, 0.6667, 0.4287], ["C", 0.8333, 0.1667, 0.4287], ["Si", 1.0, 0.5, 0.3865], ["Si", 0.1667, 0.8333, 0.3865], ["Si", 0.0, 0.0, 0.3865], ["Si", 0.1667, 0.3333, 0.3865], ["Si", 0.3333, 0.6667, 0.3865], ["Si", 0.3333, 0.1667, 0.3865], ["Si", 0.5, 0.5, 0.3865], ["Si", 0.6667, 0.8333, 0.3865], ["Si", 0.5, 1.0, 0.3865], ["Si", 0.6667, 0.3333, 0.3865], ["Si", 0.8333, 0.6667, 0.3865], ["Si", 0.8333, 0.1667, 0.3865], ["C", 0.1667, 0.6667, 0.3724], ["C", 0.3333, 0.0, 0.3724], ["C", 0.1667, 0.1667, 0.3724], ["C", 0.3333, 0.5, 0.3724], ["C", 0.5, 0.8333, 0.3724], ["C", 0.5, 0.3333, 0.3724], ["C", 0.6667, 0.6667, 0.3724], ["C", 0.8333, 0.0, 0.3724], ["C", 0.6667, 0.1667, 0.3724], ["C", 0.8333, 0.5, 0.3724], ["C", 0.0, 0.8333, 0.3724], ["C", 0.0, 0.3333, 0.3724], ["H", 0.1667, 0.6667, 0.3486], ["H", 0.3333, 0.0, 0.3486], ["H", 0.1667, 0.1667, 0.3486], ["H", 0.3333, 0.5, 0.3486], ["H", 0.5, 0.8333, 0.3486], ["H", 0.5, 0.3333, 0.3486], ["H", 0.6667, 0.6667, 0.3486], ["H", 0.8333, 0.0, 0.3486], ["H", 0.6667, 0.1667, 0.3486], ["H", 0.8333, 0.5, 0.3486], ["H", 0.0, 0.8333, 0.3486], ["H", 0.0, 0.3333, 0.3486], ["Si", 0.9998, 0.4995, 0.0006], ["Si", 0.1618, 0.8352, 0.0011], ["Si", 0.0046, 0.0045, 0.0017], ["Si", 0.1691, 0.3328, 0.0009], ["Si", 0.3318, 0.6668, 0.9976], ["Si", 0.3422, 0.1716, 0.9992], ["Si", 0.5053, 0.5057, 0.0014], ["Si", 0.6718, 0.8399, 0.9967], ["Si", 0.4911, 0.9943, 0.0004], ["Si", 0.6704, 0.3363, 0.0004], ["Si", 0.8322, 0.6633, 0.9982], ["Si", 0.8368, 0.1681, 0.0097], ["C", 0.1671, 0.6677, 0.0133], ["C", 0.3319, 0.0014, 0.0147], ["C", 0.1727, 0.1691, 0.0144], ["C", 0.3343, 0.5023, 0.0134], ["C", 0.5, 0.8321, 0.0126], ["C", 0.5052, 0.3375, 0.0146], ["C", 0.6702, 0.6727, 0.0136], ["C", 0.8356, 0.0011, 0.015], ["C", 0.6654, 0.1645, 0.0133], ["C", 0.8351, 0.4996, 0.0145], ["C", 0.9961, 0.8334, 0.0146], ["C", 0.0034, 0.3351, 0.0154], ["Si", 0.167, 0.6672, 0.0556], ["Si", 0.3324, 0.9999, 0.0562], ["Si", 0.1689, 0.167, 0.0562], ["Si", 0.3339, 0.501, 0.0557], ["Si", 0.4992, 0.8315, 0.0552], ["Si", 0.501, 0.3344, 0.0562], ["Si", 0.6675, 0.6683, 0.0555], ["Si", 0.8332, 0.9987, 0.0573], ["Si", 0.6657, 0.166, 0.0571], ["Si", 0.8334, 0.5008, 0.0561], ["Si", 0.9989, 0.8328, 0.0561], ["Si", 0.0013, 0.3342, 0.0576], ["C", 0.1667, 0.5, 0.0701], ["C", 0.3333, 0.8333, 0.0701], ["C", 0.1667, 1.0, 0.0701], ["C", 0.3333, 0.3333, 0.0701], ["C", 0.5, 0.6667, 0.0701], ["C", 0.5, 0.1667, 0.0701], ["C", 0.6667, 0.5, 0.0701], ["C", 0.8333, 0.8333, 0.0701], ["C", 0.6667, 1.0, 0.0701], ["C", 0.8333, 0.3333, 0.0701], ["C", 0.0, 0.6667, 0.0701], ["C", 0.0, 0.1667, 0.0701], ["Si", 0.1667, 0.5, 0.1123], ["Si", 0.3333, 0.8333, 0.1123], ["Si", 0.1667, 1.0, 0.1123], ["Si", 0.3333, 0.3333, 0.1123], ["Si", 0.5, 0.6667, 0.1123], ["Si", 0.5, 0.1667, 0.1123], ["Si", 0.6667, 0.5, 0.1123], ["Si", 0.8333, 0.8333, 0.1123], ["Si", 0.6667, 1.0, 0.1123], ["Si", 0.8333, 0.3333, 0.1123], ["Si", 0.0, 0.6667, 0.1123], ["Si", 0.0, 0.1667, 0.1123], ["C", 0.1667, 0.6667, 0.1264], ["C", 0.3333, 0.0, 0.1264], ["C", 0.1667, 0.1667, 0.1264], ["C", 0.3333, 0.5, 0.1264], ["C", 0.5, 0.8333, 0.1264], ["C", 0.5, 0.3333, 0.1264], ["C", 0.6667, 0.6667, 0.1264], ["C", 0.8333, 0.0, 0.1264], ["C", 0.6667, 0.1667, 0.1264], ["C", 0.8333, 0.5, 0.1264], ["C", 0.0, 0.8333, 0.1264], ["C", 0.0, 0.3333, 0.1264], ["Si", 0.1667, 0.6667, 0.1684], ["Si", 0.3333, 0.0, 0.1684], ["Si", 0.1667, 0.1667, 0.1684], ["Si", 0.3333, 0.5, 0.1684], ["Si", 0.5, 0.8333, 0.1684], ["Si", 0.5, 0.3333, 0.1684], ["Si", 0.6667, 0.6667, 0.1684], ["Si", 0.8333, 0.0, 0.1684], ["Si", 0.6667, 0.1667, 0.1684], ["Si", 0.8333, 0.5, 0.1684], ["Si", 0.0, 0.8333, 0.1684], ["Si", 0.0, 0.3333, 0.1684], ["C", 1.0, 0.5, 0.1823], ["C", 0.1667, 0.8333, 0.1823], ["C", 0.0, 0.0, 0.1823], ["C", 0.1667, 0.3333, 0.1823], ["C", 0.3333, 0.6667, 0.1823], ["C", 0.3333, 0.1667, 0.1823], ["C", 0.5, 0.5, 0.1823], ["C", 0.6667, 0.8333, 0.1823], ["C", 0.5, 1.0, 0.1823], ["C", 0.6667, 0.3333, 0.1823], ["C", 0.8333, 0.6667, 0.1823], ["C", 0.8333, 0.1667, 0.1823], ["Si", 1.0, 0.5, 0.2246], ["Si", 0.1667, 0.8333, 0.2246], ["Si", 0.0, 0.0, 0.2246], ["Si", 0.1667, 0.3333, 0.2246], ["Si", 0.3333, 0.6667, 0.2246], ["Si", 0.3333, 0.1667, 0.2246], ["Si", 0.5, 0.5, 0.2246], ["Si", 0.6667, 0.8333, 0.2246], ["Si", 0.5, 1.0, 0.2246], ["Si", 0.6667, 0.3333, 0.2246], ["Si", 0.8333, 0.6667, 0.2246], ["Si", 0.8333, 0.1667, 0.2246], ["C", 0.1667, 0.6667, 0.2386], ["C", 0.3333, 0.0, 0.2386], ["C", 0.1667, 0.1667, 0.2386], ["C", 0.3333, 0.5, 0.2386], ["C", 0.5, 0.8333, 0.2386], ["C", 0.5, 0.3333, 0.2386], ["C", 0.6667, 0.6667, 0.2386], ["C", 0.8333, 0.0, 0.2386], ["C", 0.6667, 0.1667, 0.2386], ["C", 0.8333, 0.5, 0.2386], ["C", 0.0, 0.8333, 0.2386], ["C", 0.0, 0.3333, 0.2386], ["H", 0.1667, 0.6667, 0.2625], ["H", 0.3333, 0.0, 0.2625], ["H", 0.1667, 0.1667, 0.2625], ["H", 0.3333, 0.5, 0.2625], ["H", 0.5, 0.8333, 0.2625], ["H", 0.5, 0.3333, 0.2625], ["H", 0.6667, 0.6667, 0.2625], ["H", 0.8333, 0.0, 0.2625], ["H", 0.6667, 0.1667, 0.2625], ["H", 0.8333, 0.5, 0.2625], ["H", 0.0, 0.8333, 0.2625], ["H", 0.0, 0.3333, 0.2625], ["Ti", 0.7859, 0.7552, 0.7507], ["O", 0.8746, 0.2812, 0.9143], ["Sm", 0.4975, 0.8657, 0.863], ["O", 0.4014, 0.2704, 0.7555], ["Sm", 0.1758, 0.0096, 0.8603], ["O", 0.3878, 0.3989, 0.9168], ["N", 0.9247, 0.2993, 0.701], ["O", 0.1233, 0.1903, 0.7745], ["O", 0.3386, 0.6738, 0.6497], ["O", 0.669, 0.326, 0.9639], ["O", 0.6623, 0.1191, 0.8576], ["O", 0.7532, 0.8936, 0.7726], ["O", 0.8594, 0.4786, 0.8511], ["O", 0.5663, 0.9176, 0.6997], ["O", 0.2155, 0.0007, 0.8068], ["Sm", 0.5483, 0.6925, 0.6815], ["Sm", 0.1617, 0.5072, 0.6823], ["O", 0.1577, 0.3275, 0.9649], ["O", 0.6372, 0.3274, 0.7057], ["Sm", 0.9197, 0.2132, 0.7456], ["O", 0.6549, 0.3195, 0.6476], ["Sm", 0.2835, 0.8583, 0.9296], ["Sm", 0.0929, 0.6446, 0.7482], ["O", 0.1069, 0.4362, 0.8551], ["N", 0.1294, 0.661, 0.8068], ["Ti", 0.7602, 0.7456, 0.8582], ["O", 0.5205, 0.9118, 0.9112], ["O", 0.0355, 0.6721, 0.7011], ["O", 0.6701, 0.1276, 0.7549], ["Sm", 0.1031, 0.4082, 0.8044], ["Sm", 0.6432, 0.3332, 0.755], ["Ti", 0.2708, 0.8492, 0.8052], ["Sm", 0.8333, 0.4928, 0.678], ["Sm", 0.8452, 0.4806, 0.9297], ["Sm", 0.863, 0.6013, 0.8061], ["O", 0.7575, 0.7164, 0.7095], ["O", 0.895, 0.1908, 0.8107], ["O", 0.023, 0.0437, 0.7137], ["O", 0.1492, 0.8426, 0.9656], ["O", 0.7239, 0.7439, 0.8989], ["O", 0.341, 0.4622, 0.8108], ["O", 0.2968, 0.6949, 0.7156], ["Sm", 0.625, 0.3149, 0.8594], ["O", 0.3845, 0.2417, 0.8565], ["O", 0.325, 0.6622, 0.9601], ["Sm", 0.0082, 0.1648, 0.6734], ["O", 0.1106, 0.2621, 0.8985], ["N", 0.9445, 0.8151, 0.8442], ["O", 0.6738, 0.8345, 0.647], ["Sm", 0.5182, 0.6793, 0.9288], ["O", 0.6189, 0.3581, 0.9087], ["Sm", 0.1813, 0.1661, 0.9339], ["Sm", 0.5546, 0.6781, 0.8021], ["O", 0.2864, 0.8732, 0.763], ["O", 0.4971, 0.0076, 0.6467], ["O", 0.9943, 0.4733, 0.965], ["Sm", 0.092, 0.6343, 0.8612], ["N", 0.6935, 0.8694, 0.9589], ["Ti", 0.5076, 0.3574, 0.9416], ["O", 0.9894, 0.9875, 0.645], ["O", 0.6485, 0.5742, 0.838], ["O", 0.0889, 0.6372, 0.9115], ["Sm", 0.3259, 0.4358, 0.7467], ["O", 0.1032, 0.166, 0.8413], ["N", 0.8284, 0.6439, 0.9607], ["O", 0.8359, 0.6642, 0.648], ["O", 0.5157, 0.5124, 0.9649], ["O", 0.6813, 0.5824, 0.7741], ["O", 0.8782, 0.4531, 0.771], ["Sm", 0.6603, 0.0957, 0.8055], ["O", 0.8259, 0.1534, 0.6456], ["O", 0.1506, 0.8317, 0.6471], ["N", 0.9646, 0.8042, 0.765], ["Sm", 0.3225, 0.8688, 0.6793], ["O", 0.0003, 0.4959, 0.647], ["Sm", 0.6745, 0.1442, 0.681], ["Sm", 0.134, 0.4556, 0.9283], ["O", 0.145, 0.9588, 0.9095], ["O", 0.5784, 0.2567, 0.8068], ["Sm", 0.6855, 0.0755, 0.9394], ["Sm", 0.3036, 0.4022, 0.868], ["Sm", 0.3489, 0.2466, 0.8056], ["O", 0.333, 0.4329, 0.6989], ["O", 0.5096, 0.5019, 0.6489], ["Sm", 0.1902, 0.0328, 0.7458], ["O", 0.3706, 0.636, 0.8858], ["O", 0.3119, 0.0433, 0.705], ["O", 0.4917, 0.6641, 0.7546], ["O", 0.1223, 0.4419, 0.7542], ["Sm", 0.9233, 0.218, 0.8663], ["Sm", 0.9013, 0.8348, 0.9347], ["Sm", 0.962, 0.9996, 0.8043], ["O", 0.31, 0.153, 0.6458], ["Sm", 0.4342, 0.2977, 0.6797], ["O", 0.0051, 0.0206, 0.9657], ["Sm", 0.4897, 0.8682, 0.7456], ["Sm", 0.982, 0.843, 0.6814], ["N", 0.3708, 0.1939, 0.9611], ["O", 0.4797, 0.9953, 0.9644], ["O", 0.6975, 0.8611, 0.8394], ["O", 0.1687, 0.3454, 0.6467], ["O", 0.2895, 0.8701, 0.8531], ["O", 0.4627, 0.8583, 0.8066]]}, "definitions": "The barrier for holes is the channel's valence edge less the insulator's, and that for electrons is the insulator's conduction edge less the channel's. By our own rule, the glass's valence edge passes over one filled level for every 20 anions, which in oxides usually puts it 0.2 to 0.7 eV under the highest, and with nitrogen can put it further. Its conduction edge passes over up to as many empty levels that are spread over fewer than ten atoms.", "notes_on_the_results": {"caveats": ["Half or more of this design's stacks partly crystallised, so its mean barriers aren't those of a wholly amorphous insulator."]}, "run_times": ["r²SCAN and HSE06 on the channel's crystal in our DFT code (8 atoms): 8 s on 16 vCPUs (Intel Xeon).", "melt, quench and vibrations of the glass with PET-MAD, 6 runs (99 atoms): 1,243 to 2,421 s each on 4 vCPUs (AMD EPYC, Intel Xeon).", "r²SCAN relaxation of the glass in our DFT code, 6 runs (99 atoms): 247 to 1,039 s each on 16 vCPUs (AMD EPYC, Intel Xeon).", "levels of the glass in our DFT code, once with HSE06 and twice with dielectric-dependent PBE0, 6 runs (99 atoms): 395 to 1,073 s each on 16 vCPUs (Intel Xeon).", "melt and quench of the insulator on the channel with PET-MAD, 10 runs (271 atoms): 730 to 1,606 s each on 16 vCPUs (AMD EPYC, Intel Xeon).", "r²SCAN relaxation of the stack in our DFT code, 10 runs (367 atoms): 254 to 468 s each on 16 vCPUs (AMD EPYC, Intel Xeon)."]}